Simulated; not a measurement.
{"formula": "Mg2ScTaO6", "space_group": "R3", "property": "band gap", "method": {"name": "HSE06, without phonons or spin–orbit coupling, but for the values that name the coupling", "program": "dft"}, "notes": ["HSE06's band edges were sought on its k-mesh, at points where the ground state's bands lie at or near their edges, and where its own levels pointed to a narrower gap. So a place that symmetry doesn't fix is usually taken from those bands, and is only rough.", "The change that spin–orbit coupling makes to the gap is from HSE06 made self-consistent with it.", "Coordinates of k are in the reciprocal axes of the conventional cell."], "values": {"band_gap_eV": 6.11, "gap_type": "indirect", "valence_top_at": "near k = (0, 0, 0.56)", "conduction_bottom_at": "near k = (0.41, 0.26, 0.06)", "least_direct_gap_eV": 6.25, "least_direct_gap_at": "near k = (0.41, 0.22, 0.16)", "band_gap_with_spin_orbit_eV": 6.0, "least_direct_gap_with_spin_orbit_eV": 6.16}, "structure": {"cell": {"a": 5.201, "c": 14.052}, "sites": [["Mg", "3a", 0, 0, 0], ["Mg", "3a", 0, 0, 0.499], ["Sc", "3a", 0, 0, 0.7123], ["Ta", "3a", 0, 0, 0.2074], ["O", "9b", 0.0327, 0.3444, 0.2715], ["O", "9b", 0.0408, 0.6709, 0.7756]], "relaxed_in": "r²SCAN", "starting_structure": "a calculated one from the Alexandria database"}, "ground_state": {"method": "r²SCAN", "program": "dft", "energy_above_hull_meV_per_atom": 15, "band_gap_eV": 4.94, "band_gap_with_spin_orbit_eV": 4.83, "magnetic_order": "none"}, "notes_on_the_results": {"on_the_method": {"known_error": "In our tests on 35 oxides of early transition metals to which it gave over 4 eV, HSE06's gap was always wider than the measured one, mostly an edge of absorption, by 1.0 eV on average."}}, "run_times": {"this_property": ["HSE06 single point with band energies, 2 runs (10 atoms): 12 s (50 k-points, bands at 3 k-points) and 14 s (4×4×4 k-mesh, bands at 5 k-points) on 16 vCPUs (AMD EPYC).", "HSE06+SOC single point with band energies (10 atoms, 50 k-points, bands at 3 k-points): 74 s on 16 vCPUs (AMD EPYC).", "Together these used 27 vCPU-minutes."]}}